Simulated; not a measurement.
{"formula": "Nb4FeCo", "space_group": "I422", "property": "plasma frequency and Fermi velocity", "method": {"name": "r²SCAN", "program": "The DFT code and BoltzTraP2 26.3.1", "known_error": "In our tests on 28 metals, its plasma frequencies missed the measured ones by 13% in the median and were mostly too high, most of all in the magnets Fe and FeSn, at 1.7 and 2.6 times the measured."}, "notes": ["BoltzTraP2 interpolated the bands from 1782 irreducible k-points. The sums over the Fermi surface are at 300 K, without spin–orbit coupling. The plasma frequency is Drude's, unscreened. All electrons are taken to have one mean free path λ, which isn't calculated. Correlations that make electrons heavier are left out.", "These are the figures of the magnetic order that is given, and can change much with that order.", "The remaining notes are on the crystal's structure and ground state.", "r²SCAN puts the magnetic metals Cr, Fe and Co too low in energy beside many of their compounds, so one that has been made can seem unstable, most of all where that element is among its competing phases.", "r²SCAN can give a metal moments that are too large, or that the real one lacks, and can choose the wrong order."], "structure": {"cell": {"a": 6.199, "c": 4.915}, "sites": [["Nb", "8j", 0.3401, 0.8401, 0.25], ["Fe", "2a", 0, 0, 0], ["Co", "2b", 0, 0, 0.5]], "relaxed_in": "r²SCAN", "starting_structure": "a calculated one from the Alexandria database"}, "values": {"plasma_frequency_eV": 2.49, "rms_fermi_velocity_1e5_m_per_s": 2.12, "resistivity_times_mean_free_path_1e-16_ohm_m2": 20.0, "lowest_plasma_frequency_eV": 2.45, "highest_plasma_frequency_eV": 2.51, "resistivity_times_mean_free_path_along_best_axis_1e-16_ohm_m2": 19.6, "resistivity_times_mean_free_path_along_worst_axis_1e-16_ohm_m2": 20.2}, "ground_state": {"method": "r²SCAN", "program": "dft", "energy_above_hull_meV_per_atom": 73, "magnetic_order": "antiferromagnetic"}, "notes_on_the_results": {"notes": ["The plasma frequency is 2.51 eV in the ab plane and 2.45 along c, with a root mean square of 2.49. On their own k-mesh, these sums have 0.83 states per eV and atom at the Fermi level.", "The resistivity times λ is 20.2 × 10⁻¹⁶ Ω m² in the ab plane and 19.6 along c, with a harmonic mean of 20.0."]}, "run_times": {"this_property": ["r²SCAN single point with band energies, 13 runs (12 atoms, 448 k-points, spin-polarised): from 27 s (bands at 54 k-points) to 90 s (bands at 320 k-points) on 16 vCPUs (AMD EPYC), summing to 12 min.", "BoltzTraP2, band interpolation and Boltzmann transport, 5 runs (12 atoms): from 5 s (20 bands, 54 irreducible k-points) to 24 s (22 bands, 1,782 irreducible k-points) on 4 vCPUs (AMD EPYC), summing to 52 s.", "Together these used 3.2 vCPU-hours."]}}